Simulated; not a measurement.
{"formula": "Y2MnIr2", "space_group": "Immm", "property": "Mössbauer parameters", "of": {"nucleus": "193Ir"}, "method": {"name": "r²SCAN", "program": "dft", "known_error": "These runs use the DFT code's usual PAW data, as the ground state did."}, "notes": ["The hyperfine field rests on the calculated magnetic order, leaves out its orbital and dipolar parts, which can be as large, and isn't given as a value. It has hardly been tested at this nucleus, and may be several times off.", "Spin–orbit coupling is left out, which can move the gradients at and beside Ir. In our tests it moved some heavy elements' by next to nothing, and Bi's in Bi₂Se₃ by over half.", "The gradients are those of the magnetic state, whose order, uneven filling of the orbitals or slight distortion can give a site a gradient or an asymmetry that the structure's symmetry forbids.", "The remaining notes are on the crystal's structure and ground state.", "r²SCAN can give a metal moments that are too large, or that the real one lacks, and can choose the wrong order."], "caution": "The crystal's structure or ground state is in some doubt; see the notes after the results.", "values": {"sites": {"Ir": {"isomer_shift_mm_per_s": 1.82, "quadrupole_splitting_mm_per_s": -4.89, "Vzz_1e21_V_per_m2": -29.9, "asymmetry": 0.61, "Vzz_axis": "along b (towards a neighbouring Ir)", "contact_hyperfine_field_T": null}}}, "structure": {"cell": {"a": 4.217, "b": 5.73, "c": 8.397}, "sites": [["Y", "4i", 0, 0, 0.2948], ["Mn", "2b", 0, 0.5, 0.5], ["Ir", "4g", 0, 0.2702, 0]], "relaxed_in": "r²SCAN", "starting_structure": "a calculated one from the Alexandria database"}, "ground_state": {"method": "r²SCAN", "program": "dft", "energy_above_hull_meV_per_atom": 0, "magnetic_order": "antiferromagnetic"}, "notes_on_the_results": {"notes": ["The parameters are for atoms at rest. Velocities are for the γ ray of 73 keV. The splitting has the sign of eQVzz, for the ground level's tabulated quadrupole moment Q of +751 mb (Stone, IAEA, INDC(NDS)-0833, 2021).", "At Ir the calculation gives a contact hyperfine field of size 5.6 T.", "By Löwdin's projections in the DFT code, Ir's d orbitals hold 8.18 electrons, and dxy + dx²−y² − (dxz + dyz)/2 − dz² is +0.14, with z along the axis of Vzz. These counts move charge from anions to cations, so they compare only between sites with like neighbours, and to about 0.03 electron. A positive imbalance makes Vzz more positive, but uneven p orbitals, which aren't counted, often outweigh it.", "The isomer shift is against Ir metal, from the density at the nucleus by a straight line that is fitted to the measured shifts of 7 sites. So few sites make the known error itself unsure, and five of them are complex ions, which we calculated in salts of our own choice.", "The remaining notes are on the crystal's structure and ground state.", "A non-collinear magnetic order, of which none was calculated, is likely to be lower.", "In its magnetic order, a distortion strains the crystal by up to 0.5% and shifts atoms by up to 0.02 Å, which is averaged out in the structure that is given."]}, "run_times": {"this_property": ["r²SCAN single point with electric field gradients (10 atoms, 2,000 k-points, spin-polarised): 4.6 min on 16 vCPUs (Intel Xeon).", "r²SCAN single point with electric field gradients on a coarser k-mesh as a check (10 atoms, 1,024 k-points, spin-polarised): 89 s on 16 vCPUs (Intel Xeon).", "r²SCAN single point (10 atoms, 432 k-points, spin-polarised): 52 s on 16 vCPUs (AMD EPYC).", "Together these used 1.9 vCPU-hours."]}}